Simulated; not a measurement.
{"formula": "Co4InGe6", "space_group": "I-42m", "property": "orbital make-up of the electronic states", "method": {"name": "r²SCAN, with Löwdin's projections of the states", "program": "our DFT code", "known_error": "In our tests on 61 crystals, our DFT code and VASP agreed within 0.05 eV on a centre and 1 point on a share nine times in ten, but another choice of orbitals often changes a share by 10 to 60% of itself, and typically moves a centre by 0.1 eV, or by 0.3 for an early metal's d and 0.7 for a metal's p."}, "notes": ["Our DFT code projects the states on free atoms' orbitals, made orthogonal by Löwdin's method, and our own script averages over energy, so counts and shares are approximate.", "A shell's centre is the mean energy of the middle 80% of its filled states, over all its element's atoms, and its marks are the means around their 10% and 90% points. Its count includes its share of the bonds, so a formally empty shell has one too.", "Energies are from the Fermi level, and states are counted down to −12 eV, or −17 for In 5s, In 5p, Ge 4s and Ge 4p. A shell may have gaps between its marks, so its centre is a mean and needn't be a level. Weight in a distant band can pull a mark far out, and the centre too.", "Densities of states are of both spins, and are converged to about 5%, except beside narrow peaks and in dips. Those at the Fermi level are averaged over about 0.1 eV, so beside a steep edge they take in its tail.", "The rest of the states lies in shells that aren't named, such as most elements' outer s, or in no orbital, as between the atoms. Most metals' empty p shells aren't projected on, so their neighbours' counts and shares take in part of that weight.", "These states are calculated without spin–orbit coupling, which would split In 5p.", "The remaining notes are on the crystal's structure and ground state.", "r²SCAN puts the magnetic metals Cr, Fe and Co too low in energy beside many of their compounds, so one that has been made can seem unstable, most of all where that element is among its competing phases."], "structure": {"cell": {"a": 6.127, "c": 8.725}, "sites": [["Co", "8i", 0.1883, 0.1883, 0.4221], ["In", "2a", 0, 0, 0], ["Ge", "4c", 0, 0.5, 0], ["Ge", "8i", 0.1601, 0.1601, 0.7034]], "relaxed_in": "r²SCAN", "starting_structure": "a calculated one, made by putting other elements into a structure from the Materials Project or the Crystallography Open Database and relaxing it with the learned potential PET-OMat"}, "values": {"filled_shells": {"Co 3d": {"electrons_per_atom": 8.0, "centre_eV": -2.28, "lower_mark_eV": -4.3, "upper_mark_eV": -1.1}, "In 5s": {"electrons_per_atom": 1.1, "centre_eV": -6.03, "lower_mark_eV": -10.7, "upper_mark_eV": -2.2}, "In 5p": {"electrons_per_atom": 1.9, "centre_eV": -5.41, "lower_mark_eV": -11.5, "upper_mark_eV": -1.4}, "Ge 4s": {"electrons_per_atom": 1.5, "centre_eV": -9.12, "lower_mark_eV": -12.0, "upper_mark_eV": -4.1}, "Ge 4p": {"electrons_per_atom": 2.7, "centre_eV": -4.29, "lower_mark_eV": -9.1, "upper_mark_eV": -1.6}}, "states_at_the_fermi_level_per_eV_per_atom": 0.46, "mean_states_per_eV_per_atom_in_ranges_from_the_fermi_level": {"−1.5 to 0 eV": 0.47, "−0.3 to 0 eV": 0.29, "0 to 0.3 eV": 0.52, "0 to 1.5 eV": 0.51}, "shares_at_the_fermi_level_percent": {"Co 3d": 62, "Ge 4p": 24, "Ge 4s": 6, "In 5p": 4, "In 5s": 2, "the rest": 3}, "states_at_the_fermi_level_per_eV_per_atom_of_its_element": {"Co 3d": 0.79, "In 5s": 0.1, "In 5p": 0.19, "Ge 4s": 0.047, "Ge 4p": 0.2}}, "ground_state": {"method": "r²SCAN", "program": "our DFT code", "energy_above_hull_meV_per_atom": 56, "magnetic_order": "none"}, "notes_on_the_results": {"notes": ["Within 1.5 eV of the Fermi level the density of states, per eV and atom and averaged over about 0.1 eV, is highest (1.36) at the lower end of that range. Within 1.5 eV of the Fermi level it is lowest (0.20) at −0.30 eV."]}, "run_times": {"this_property": ["Our DFT code, r²SCAN single point with density of states (11 atoms, 8×8×8 k-mesh, 15×15×15 k-mesh for the density of states): 46 s on 16 vCPUs (AMD EPYC)."]}}